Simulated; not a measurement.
{"compound": "Al2(C2H7N2)2(Me)4", "formula": "C8H26Al2N4", "g_per_mol": 232.3, "ligands_with_charges_guessed_from_their_bond_lengths": {"C2H7N2": "CN(C)[NH-], bound by 1 N to 2 metal atoms in the start", "Me": "[CH3-], bound by 1 C in the start"}, "crystal": "This packing is hypothetical. The start is the measured structure of Ga2(C2H7N2)2(Me)4 (at 213 K, Hecht, 2004, doi:10.1107/S160053680402080X; COD 2204129), with its Ga replaced by Al. A real crystal of the compound, if there is one, may pack or join in another way, which would probably make it less volatile. As it's used here, it's in P-1 and is made of molecules, with 1 C8H26Al2N4 in a primitive cell.", "method": "Plane-wave PAW DFT in VASP 6.6.1, at 520 eV, without spin–orbit coupling. rev-vdW-DF2 relaxed the crystal, with its cell and in its starting symmetry unless a mode at Γ proved clearly unstable, and the free molecule. r²SCAN-D4, r²SCAN+rVV10 and, in all but the dearest crystals, PBE0-D4 are single points on those structures. The compound is taken to stay this crystal and to evaporate whole: melting, other crystal forms, the loss of a ligand and decomposition weren't calculated, so a value doesn't show that it can be sublimed. Each molecule is in a cube that keeps it over 9 Å from its images, with a dipole correction. The crystal's k-mesh is 3×2×2 for its energies, in a primitive cell of 6.6×8.0×8.1 Å. PBE0's exact exchange is cut off at 7 Å in both phases. No other size of molecule was tried in the vapour. Every method shares rev-vdW-DF2's harmonic vibrations. The crystal has no thermal expansion or disorder, which overstates the entropy of sublimation and the pressure. The gas is ideal, with one conformer and any mirror image. Above its melting point the real pressure is the liquid's, which is lower. The vibrations come from finite differences, of 0.007 Å in the gas and 0.015 Å in the crystal, in a cell of 160 atoms at one k-point, with Phonopy and no dipole–dipole correction. Imaginary modes count as real, and none as under 8 cm⁻¹. By our own approximation, each group that can turn has a weak further spring, so that its entropy tends to a free rotor's and doesn't grow without limit.", "known_errors": ["In a check against measurements, rev-vdW-DF2 met our marks for enthalpies and temperatures, but missed our mark for changes between like compounds. They're mostly halides, carbonyls, cyclopentadienyls and β-diketonates, with no amide or alkoxide. Some vibrations, single points and gases' shapes were redone after its first scores.", "On 69 measured crystals the enthalpy's mean error was 13% in rev-vdW-DF2, 13% in r²SCAN-D4, 19% in r²SCAN+rVV10 and 11% in PBE0-D4, with biases of +8%, +3%, +17% and +3%. Part of that is the measurements', as two of one compound differ by 13% on average, in the 39 that have several. In rev-vdW-DF2 the change between 92 like pairs was off by 14 kJ/mol (81% of its mean size), with the right sign in 40 of the 53 changes of 10 kJ/mol or more.", "On 29, the kelvins at which a measured pressure is reached were off by 8%, 12%, 8% and 12%, in that order of methods, and the pressures by a mean 1.0, 1.6, 1.0 and 1.7 powers of ten. For the 16 metal-organics, hypothetical packings included, log10 of the calculated pressure over the measured one averaged +1.2, +1.9, +0.1 and +2.4, and 9 M(acac)3's entropies of sublimation were 12 to 20% too high, which r²SCAN+rVV10's high enthalpies offset.", "Hypothetical packings were off by 24% in 25 enthalpies and 15% in 6 temperatures, in rev-vdW-DF2. The worst temperature, ZrBr4's, was off by -44%.", "A second DFT program, our DFT code, repeated 44 early crystals' static energies on the same structures. It differed by a mean 1.5% in r²SCAN+rVV10, but was always lower in rev-vdW-DF2: by 4 to 7% for compounds with carbon, and by up to 18% for halides.", "In small crystals, 680 eV (six tested) or finer grids (five) moved the static energies by 0.6% at most. Another 3 Å on the least vacuum and the mesh's least repeat (eleven) moved them by up to 0.3%, or 2% in SbI3. A larger cell for the vibrations moved six crystals' entropies by up to 1.6%, and their lowest optical modes by up to 7%, but in 39 whose first cell had forces of over 0.04 eV/Å it moved the entropy by up to 6%, and in 17 of those a low mode by 10 to 58%. ", "For a random 30 early molecules of over 35 atoms, a longer search of the gas's shapes, from another seed, gained at most 0.6 kJ/mol (0.3% of the static energy). "], "spin": {"net_unpaired_electrons": "0", "about": "No other spin of the crystal's own molecule was calculated. The monomer's spin was chosen separately."}, "sublimation": [{"change": "Al2(C2H7N2)2(Me)4, crystal → Al2(C2H7N2)2(Me)4, gas", "static_energy_kJ_per_mol": {"rev-vdW-DF2": 105.3, "r²SCAN-D4": 97.9, "r²SCAN+rVV10": 109.6, "PBE0-D4": 90.9, "range": "18.7 kJ/mol, 19% of their mean size"}, "enthalpy_at_298_K_kJ_per_mol": {"rev-vdW-DF2": 99.7, "r²SCAN-D4": 92.2, "r²SCAN+rVV10": 104.0, "PBE0-D4": 85.3, "range": "18.7 kJ/mol, 20% of their mean size"}, "entropy_at_298_K_and_1_bar_J_per_mol_K": 234, "zero_point_change_kJ_per_mol": -5.3}, {"change": "1/2 Al2(C2H7N2)2(Me)4, crystal → AlC4H13N2 (the monomer), gas", "static_energy_kJ_per_mol": {"rev-vdW-DF2": 157.3, "r²SCAN-D4": 158.0, "r²SCAN+rVV10": 164.7, "PBE0-D4": 157.8, "range": "7.4 kJ/mol, 5% of their mean size"}, "enthalpy_at_298_K_kJ_per_mol": {"rev-vdW-DF2": 150.0, "r²SCAN-D4": 150.7, "r²SCAN+rVV10": 157.4, "PBE0-D4": 150.5, "range": "7.4 kJ/mol, 5% of their mean size"}, "entropy_at_298_K_and_1_bar_J_per_mol_K": 220, "zero_point_change_kJ_per_mol": -7.6}], "vapour_pressure_over_the_crystal": {"°C": [25, 75, 125], "log10_Pa": {"r²SCAN-D4": [1.1, 3.4, 5.1], "r²SCAN+rVV10": [-1.0, 1.6, 3.6], "PBE0-D4": [4.4, 6.0]}, "K_at_which_it_is_133_Pa_(1_Torr)": {"rev-vdW-DF2": 345, "r²SCAN-D4": 319, "r²SCAN+rVV10": 360, "PBE0-D4": 295, "range": "65 K, 20% of their mean size"}, "share_of_the_molecules_there": {"Al2(C2H7N2)2(Me)4": {"rev-vdW-DF2": 1.0, "r²SCAN-D4": 1.0, "r²SCAN+rVV10": 1.0, "PBE0-D4": 1.0}, "AlC4H13N2 (the monomer)": {"rev-vdW-DF2": 4.3e-09, "r²SCAN-D4": 4.7e-11, "r²SCAN+rVV10": 3.1e-09, "PBE0-D4": 4.9e-13}}}, "parts_of_the_first_static_energy_kJ_per_mol": {"parting_the_rigid_molecules_in_rev-vdW-DF2": 109.4, "their_relaxing_in_the_gas_in_rev-vdW-DF2": -4.1, "the_D4_term_of_r²SCAN-D4": 56.7, "the_D4_term_of_PBE0-D4": 91.7}, "in_rev-vdW-DF2": {"mean_bonds_Å": {"relaxed_crystal": {"Al–C": 1.975, "Al–N": 1.98}, "gas": {"Al–C": 1.972, "Al–N": 1.987}}, "crystal": {"density_g_per_cm3": 1.066, "short_contacts_between_molecules_Å": {"C···H": 2.88, "C···C": 3.47, "H···H": 2.34}, "lowest_optical_modes_at_Γ_cm-1": "50 61 77 86 88 107 107 122 138 145 148 156", "space_group": "P-1", "hall_symbol": "-P 1", "cell_Å_and_degrees": [6.601, 7.994, 8.062, 113.855, 95.395, 106.642], "fractional_sites": "Al 0.9915 0.3028 0.9156; N 0.8740 0.4676 0.6695; N 0.8524 0.4609 0.8446; C 0.7934 0.6148 0.6553; C 0.7486 0.2750 0.5143; C 0.7566 0.1045 0.9419; C 0.2195 0.2545 0.7796; H 0.6215 0.5863 0.6677; H 0.8949 0.7612 0.7660; H 0.8032 0.6126 0.5190; H 0.5731 0.2278 0.5163; H 0.7632 0.2814 0.3819; H 0.8134 0.1650 0.5215; H 0.6416 0.0003 0.8053; H 0.6602 0.1743 0.0338; H 0.8098 0.0163 0.9998; H 0.3241 0.3935 0.7854; H 0.1580 0.1477 0.6305; H 0.3250 0.2012 0.8446; H 0.6870 0.4137 0.8410"}, "gas": {"Al2(C2H7N2)2(Me)4": {"search": "The learned potential OrbMol-v2 relaxed 24 shaken starts, with any groups turned, and no other isomer tried. DFT relaxed the shape that it has in the crystal's start, and the potential's lowest. They ended within 0.3 kJ/mol.", "ligand_atoms_at_bonding_distance": "Al has 2 C and 2 N (×2)", "dipole_D": 0.0, "symmetry_within_0.3_Å": {"symmetry_number": 2}, "lowest_modes_cm-1": "7 63 66 86 92 96 100 104 114 118 140 141", "structure_Å": "Al -0.273 0.098 1.403; Al 0.273 -0.098 -1.403; N 1.588 2.030 0.168; N -1.588 -2.030 -0.168; N 1.209 0.633 0.191; N -1.209 -0.633 -0.191; C 2.578 2.256 -0.879; C 2.121 2.419 1.468; C -2.578 -2.256 0.879; C -2.121 -2.419 -1.468; C 0.422 -1.323 2.581; C -1.320 1.644 2.035; C -0.422 1.323 -2.581; C 1.320 -1.644 -2.035; H 3.501 1.651 -0.716; H 2.153 1.997 -1.858; H 2.855 3.320 -0.891; H 3.022 1.822 1.744; H 2.401 3.482 1.441; H 1.355 2.282 2.243; H -3.501 -1.651 0.716; H -2.153 -1.997 1.858; H -2.855 -3.320 0.891; H -3.022 -1.822 -1.744; H -2.401 -3.482 -1.441; H -1.355 -2.282 -2.243; H 1.326 -0.977 3.114; H 0.706 -2.226 2.013; H -0.292 -1.642 3.358; H -1.348 2.455 1.288; H -0.940 2.082 2.973; H -2.367 1.349 2.234; H -1.326 0.977 -3.114; H -0.706 2.226 -2.013; H 0.292 1.642 -3.358; H 1.348 -2.455 -1.288; H 0.940 -2.082 -2.973; H 2.367 -1.349 -2.234; H 2.058 0.066 0.396; H -2.058 -0.066 -0.396"}, "AlC4H13N2 (the monomer)": {"search": "The learned potential OrbMol-v2 relaxed 32 shaken starts, with its groups turned and its ligands swung about the metal. DFT relaxed the shape that it has in the crystal's start, and the potential's lowest. The second ended lower, by 2.6 kJ/mol.", "net_unpaired_electrons": 0, "ligand_atoms_at_bonding_distance": "Al has 2 C and 2 N", "dipole_D": 2.79, "symmetry_within_0.3_Å": {"symmetry_number": 1, "is_chiral": true}, "lowest_modes_cm-1": "37 56 94 127 153 163 207 236 243 276 361 401", "structure_Å": "Al -0.158 0.533 0.751; N 0.015 -1.300 0.506; N 0.171 -0.663 -0.833; C -0.848 -1.163 -1.767; C 1.521 -0.794 -1.388; C 1.373 1.691 1.199; C -1.992 1.217 0.913; H 0.798 -1.940 0.661; H -1.834 -1.065 -1.301; H -0.818 -0.568 -2.694; H -0.665 -2.227 -2.000; H 1.759 -1.861 -1.564; H 1.584 -0.253 -2.344; H 2.251 -0.370 -0.687; H 1.269 2.079 2.227; H 1.418 2.577 0.542; H 2.354 1.192 1.147; H -2.128 2.165 0.366; H -2.241 1.431 1.968; H -2.749 0.506 0.546"}}}, "doubts": ["Some of these results are doubtful; see the notes after them."], "notes_on_the_results": {"doubts": ["Free Al2(C2H7N2)2(Me)4 has 1 mode under 15 cm⁻¹ in size. Unless it's only a group's turning, such a mode swings too far in the harmonic model, and each may overstate the pressure two to four times."]}, "run_times": ["r²SCAN single point on a molecule, to choose its spin, in VASP, 2 runs (20 to 40 atoms): 39 to 48 s each on 16 vCPUs (Intel Xeon).", "rev-vdW-DF2 relaxation of a crystal and its cell in VASP (40 atoms): 134 s on 16 vCPUs (AMD EPYC).", "rev-vdW-DF2 force constants of a crystal by finite differences in VASP (160 atoms): 4,676 s on 16 vCPUs (Intel Xeon).", "phonons and free energies from the force constants, in Phonopy (40 atoms): 3 s on 4 vCPUs (AMD EPYC).", "single points on a crystal, up to r²SCAN+rVV10, in VASP (40 atoms): 120 s on 16 vCPUs (Intel Xeon).", "single points on a crystal, up to PBE0, in VASP (40 atoms): 474 s on 16 vCPUs (AMD EPYC).", "rev-vdW-DF2 single point on a molecule in its crystal's shape, in VASP (40 atoms): 56 s on 16 vCPUs (AMD EPYC).", "a search of a molecule's shapes, with the learned potential OrbMol-v2, 2 runs (20 to 40 atoms): 46 to 48 s each on 8 vCPUs (Intel Xeon).", "rev-vdW-DF2 relaxation of a molecule in VASP, 4 runs (20 to 40 atoms): 271 to 476 s each on 16 vCPUs (AMD EPYC, Intel Xeon).", "rev-vdW-DF2 force constants of a molecule by finite differences in VASP, 4 runs (20 to 40 atoms): 1,144 to 1,629 s each on 16 vCPUs (AMD EPYC, Intel Xeon).", "single points on a molecule, up to r²SCAN+rVV10, in VASP, 2 runs (20 to 40 atoms): 203 to 270 s each on 16 vCPUs (AMD EPYC).", "single points on a molecule, up to PBE0, in VASP, 2 runs (20 to 40 atoms): 101 to 334 s each on 16 vCPUs (Intel Xeon)."]}